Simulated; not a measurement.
{"formula": "La4ZnSe3", "space_group": "I4/mmm", "property": "Bader charges", "method": {"name": "r²SCAN+rVV10, with Bader's analysis of the density", "program": "our DFT code", "known_error": "In our tests on over 100 crystals, our DFT code's and VASP's mean charges of an element differed by 0.01 e in the median, and by about 0.3 e at most, in perchlorates, where our DFT code's match a calculation with all the electrons."}, "notes": ["Sites are numbered by element in the order of the structure's list, and are given only where an element's atoms differ by 0.05 e or more.", "A Bader charge is not an oxidation state: in a salt it's usually smaller, and in an alloy it also counts how the atoms share the space.", "Our own script averages the atoms' charges, and gives any maximum of the density on a bond between two like atoms of a non-metal or metalloid to those atoms.", "Electrons between the atoms, as in an electride, count as an atom's unless the density has a maximum there."], "structure": {"cell": {"a": 6.113, "c": 12.249}, "sites": [["La", "4c", 0, 0.5, 0], ["La", "4e", 0, 0, 0.2523], ["Zn", "2a", 0, 0, 0], ["Se", "2b", 0, 0, 0.5], ["Se", "4d", 0, 0.5, 0.25]], "relaxed_in": "r²SCAN+rVV10", "starting_structure": "a calculated one from the Alexandria database"}, "values": {"mean_charges_e": {"La": 1.48, "Zn": -1.49, "Se": -1.48}, "charges_of_unlike_sites_e": {"La1": 1.42, "La2": 1.55}, "mean_basin_volumes_Å3": {"La": 24.3, "Zn": 33.2, "Se": 32.8}}, "ground_state": {"method": "r²SCAN+rVV10", "program": "our DFT code", "energy_above_hull_meV_per_atom": 14, "magnetic_order": "none"}, "run_times": {"this_property": ["Our DFT code, r²SCAN+rVV10 single point with Bader charges (8 atoms, 392 k-points): 29 s on 4 vCPUs (AMD EPYC)."]}}